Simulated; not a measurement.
{"defect": "interstitial C", "place": "1.1 Å into the amorphous SiO₂ from interface 1, the Si face, (0001), of 4H-SiC under nitrided SiO₂", "stack": "nitrided SiO₂ on the polar faces of 4H-SiC", "series": ["interstitial C in a stack of nitrided SiO₂ on the polar faces of 4H-SiC, by its depth at interface 1, the Si face, (0001), of 4H-SiC under nitrided SiO₂"], "model": "The clean cell has 283 atoms and is 11.1 × 11.1 Å in the plane. It repeats 15 Å of 4H-SiC and 12 Å of amorphous SiO₂, with no vacuum. In the plane the 4H-SiC has r²SCAN's lattice constant (a = 3.078 Å). The film is one small, fully bonded network of about 2.3 g/cm³, which stands in for the glass. It has five N atoms near interface 1, but its band edges and permittivity are taken as the pure oxide's. Interface 1 has six Si–O and five Si–N bonds to the film, with one C adatom on three Si. Interface 2 has three C–Si and three C–O bonds to the film, with eight threefold N atoms in place of C. The cell is one of 48 networks that were annealed by switching bonds under a model of springs, with three H atoms on chosen sorts of site. The learned potential PET-MAD relaxed the lowest, and r²SCAN chose among eight for a low energy, a clean gap, a small field in the channel and a usual density. The cell was aged until 47 anneals and pushes with PET-MAD proposed nothing that r²SCAN put 0.01 eV lower. r²SCAN then relaxed its atoms and its period. A real interface has many local structures, and this is only one.", "method": "Plane-wave PAW DFT in our DFT code, with waves that fade out about a cutoff of 510 eV and end at 561, the one k-point (¼, ¼, ¼) and 0.01 eV of Gaussian smearing. The meta-GGA r²SCAN and the screened hybrid HSE06 each relaxed all the atoms, at a fixed lattice. The learned potential PET-MAD, which knows no charge, relaxed 74 starts near this site and proposed 27 forms. Rough neutral single points, and then the relaxed states' orbitals, suggested which charges could be stable with the Fermi level between about -1.6 and 4.7 eV on HSE06's scale below. No charge past ±4 was tried, nor past ±2 in a cell that differs from the clean one only by an O atom or an added H. r²SCAN relaxed the likeliest forms, and some that were built by rule, with the charge +4, +3, +2, +1, 0, −1 or −2. In each charge that it held, it also relaxed any new form among the lowest two that another learned potential found from those forms and 32 or more distortions. That search had two rounds, whose starts and forms are counted together, repeats included. The second had more and other distortions, and handed up to twice as many forms to r²SCAN. In the end each charge's Gaussian was moved across the layers from the defect's centre, by its fitted dipole over that charge and by 4 Å at most. The dipole was fitted again there, and that correction is the one used unless it gave a lower energy. The forms were then ranked again. HSE06 relaxed the lowest of them and further starts, with the charge +2, +1, 0, −1 or −2. Each charge's lowest state was then solved again, in every functional, with a free spin and a search for lower electronic states. A charge counts only if it stays at the defect. Its periodic images are removed by this study's own solution of Komsa and Pasquarello's model, with a Gaussian charge and a fitted dipole between layers of calculated permittivity, lined up at the far atoms. As a check, HSE06 relaxed each state again in a cell of twice the area, without that search. A layer's band edges are calculated apart, in the same functional on a k-mesh, and lined up by the potential at its inner atoms. They are the bulk material's, and lack a thin layer's confinement, though a monolayer's are those of the lone sheet. A crystal's have r²SCAN's shift from spin–orbit coupling, which nothing else has, and a glass's lie in the tails of its bands. No energy has vibrations or temperature.", "known_errors": "Against 10 measured levels of dangling bonds at Si and SiC under SiO₂, HSE06 was 0.58 eV off on average (28% of the gap). That failed our check, as it did no better between like cases than predicting no change. On Si its +1/0 levels were on average 0.31 eV too low (28%), and its 0/−1 levels 0.13 eV too high (12%). On SiC those of a C adatom over a second-layer C, which may not be the measured centre, were 2.01 eV too high (62%). On the hollow site, which was tried afterwards, its +1/0 level was 0.43 eV too low (13%), and its 0/−1 level 0.92 eV too high (28%). Against 46 measured levels of main-group defects in bulk crystals, placed in the middle of such stacks' channels, HSE06 gave a value for 43, and was 0.13 eV off on average (7% of the gap). That missed our marks, but beat predicting no change between like cases. Against 24 measured levels of transition metals placed likewise, HSE06 was 0.18 eV off on average (13% of the gap). That passed our check. Against 9 measured levels in insulators, which are less surely assigned, HSE06 gave a value for 7, and was 0.54 eV off on average (8% of the insulator's calculated gap), mostly too low. That missed our marks, but beat predicting no change between like cases. Against 36 measured valence offsets at insulators, HSE06 was 0.73 eV off on average (36% of their size), mostly too low. That missed our marks, but beat predicting no change between like cases. HSE06's isotropic hyperfine couplings were a median of 22% from 9 measured ones. That missed our marks, but beat predicting no change between like cases. A 4×4 k-mesh moved r²SCAN's formation energies of seven defects by up to 0.03 eV (about 1%) in a stack on Si that is 12 Å wide, and a Si vacancy's by 0.18 eV (about 5%) in one of 11 Å. The search for forms had one round unless the method says two, and it can miss a lower one, above all in a glass. After one round, a harder search put some charge over 0.1 eV lower in r²SCAN in 18 of 70 random defects, by 0.55 eV on average (19% of those formation energies) and up to 1.3. After two, a third round did so in 8 of 50 others, by 0.47 eV on average (23% of those formation energies) and up to 1.0. A state with fewer than two unpaired electrons had our DFT code's light search for lower electronic states, and its standard one lowered none of 180 such states. In 139 defects, VASP's r²SCAN levels on the same structures differed by 0.02 eV on average (0.8% of the first layer's HSE06 gap).", "notes": ["In HSE06 these atoms have left their sites in the clean stack, by up to 1.7 Å: in charge +2 and +1, Si178. The energies and levels of such a charge include that rearrangement.", "In charge −1 the atoms ended in different forms in HSE06 and r²SCAN, so part of their difference is one of structure.", "In HSE06's charge 0 the defect's rebonding has left C181 short of a bond, about 5 Å away and 0.7 Å into the amorphous SiO₂ from interface 1, the Si face, (0001), of 4H-SiC under nitrided SiO₂. In charge 0 an unpaired electron is centred there. In HSE06's charge −1 the defect's rebonding has left Si210 short of a bond, about 3 Å away and 1.3 Å into the amorphous SiO₂ from interface 1, the Si face, (0001), of 4H-SiC under nitrided SiO₂. A carrier on such an atom counts as staying at the defect, but the place given doesn't follow it there.", "In HSE06's charge 0 and −1 the added atom has displaced one of the stack's own, which leaves C153 as the interstitial. The place given is that one's, but the near atoms are centred on the added atom.", "In charge +2 it lies 1.3 Å into the 4H-SiC from interface 1, the Si face, (0001), of 4H-SiC under nitrided SiO₂.", "In charge +1 it lies 1.3 Å into the 4H-SiC from interface 1, the Si face, (0001), of 4H-SiC under nitrided SiO₂.", "In charge −2 it lies 1.3 Å into the 4H-SiC from interface 1, the Si face, (0001), of 4H-SiC under nitrided SiO₂.", "At a level outside the gap of 4H-SiC, one of the two charges would in time give its carrier to those bands. It stays at the defect here, since this thin cell's gap is wider or its own atoms hold it."], "conventions": "Edges, levels and orbitals count from each functional's own valence edge of 4H-SiC, where that layer comes nearest to the defect. A formation energy has the Fermi level there, and exchanges atoms with graphite. A solid element has its r²SCAN structure, a dense k-mesh, and no spin unless it's Cr, Mn, Fe, Co or Ni. Atoms keep their numbers in the clean stack. The near atoms' places count from the defect's centre, with z across the layers. Each is at its periodic image nearest that, so a bond may cross the cell's edge. An IAO charge is an atom's charge in our DFT code's intrinsic atomic orbitals. A distortion includes any shift of whole layers against each other, which so small a cell can exaggerate.", "band_edges_eV": {"HSE06": {"4H-SiC": {"valence": 0.0, "conduction": 3.13}, "amorphous SiO₂": {"valence": -2.55, "conduction": 4.93}}, "HISS": {"4H-SiC": {"valence": 0.0, "conduction": 3.67}, "amorphous SiO₂": {"valence": -2.92, "conduction": 5.62}}, "TASK": {"4H-SiC": {"valence": 0.0, "conduction": 2.96}, "amorphous SiO₂": {"valence": -2.38, "conduction": 6.12}}, "r²SCAN": {"4H-SiC": {"valence": 0.0, "conduction": 2.6}, "amorphous SiO₂": {"valence": -2.11, "conduction": 4.25}}, "G₀W₀ from HSE06, in the bulk crystal, on HSE06's scale, with no like correction to the defect's levels": {"known_error": "G₀W₀'s edges aren't shown to be better than the hybrids'. It has no vertex terms or vibrations, its gap of Si is 1.41 eV, or 26% over the 1.12 measured at room temperature, and a start from r²SCAN made seven crystals' gaps 6 to 15% narrower.", "4H-SiC": {"valence": -0.68, "conduction": 3.01}}}, "lowest held charges as the Fermi level rises through the gap of 4H-SiC": {"HSE06": ["+2", "+1", "0", "−1"], "HISS": ["+2", "+1", "0", "−1"], "TASK": ["+2", "+1", "0", "−1"], "r²SCAN": ["+2", "+1", "0", "−1"]}, "charge_transition_levels": [{"charges": "+2/+1", "eV": {"HSE06": 0.8, "HISS": 1.04, "TASK": 0.47, "r²SCAN": 0.35}, "against 4H-SiC": {"in the gap": ["HSE06", "HISS", "TASK", "r²SCAN"]}, "in_HSE06": {"both_charges_can_be_the_lowest": true, "mass_weighted_distortion_angstrom_root_u": 2.4, "from the edges of 4H-SiC, eV": {"over_valence": 0.8, "under_conduction": 2.34}, "from the edges of amorphous SiO₂, eV": {"over_valence": 3.34, "under_conduction": 4.13}, "at the fixed atoms of charge +2": {"vertical_level_eV": 1.87, "relaxation_energy_eV": 1.07}, "at the fixed atoms of charge +1": {"vertical_level_eV": -0.08, "relaxation_energy_eV": 0.88}, "eV in a cell of twice the area": 0.79}}, {"charges": "+1/0", "eV": {"HSE06": 1.98, "HISS": 2.06, "TASK": 1.22, "r²SCAN": 1.41}, "against 4H-SiC": {"in the gap": ["HSE06", "HISS", "TASK", "r²SCAN"]}, "in_HSE06": {"both_charges_can_be_the_lowest": true, "mass_weighted_distortion_angstrom_root_u": 13.7, "note": "The two charges differ in their bonds, so the distortion and any relaxation energy include that rebonding, which may have a barrier.", "from the edges of 4H-SiC, eV": {"over_valence": 1.98, "under_conduction": 1.15}, "from the edges of amorphous SiO₂, eV": {"over_valence": 4.53, "under_conduction": 2.94}, "at the fixed atoms of charge +1": {"vertical_level_eV": 2.9, "relaxation_energy_eV": 0.92}, "at the fixed atoms of charge 0": {"vertical_level_eV": -0.02, "relaxation_energy_eV": 2.0}, "eV in a cell of twice the area": 2.0}}, {"charges": "0/−1", "eV": {"HSE06": 2.33, "HISS": 3.0, "TASK": 2.4, "r²SCAN": 2.08}, "against 4H-SiC": {"in the gap": ["HSE06", "HISS", "TASK", "r²SCAN"]}, "in_HSE06": {"both_charges_can_be_the_lowest": true, "mass_weighted_distortion_angstrom_root_u": 6.4, "note": "The two charges differ in their bonds, so the distortion and any relaxation energy include that rebonding, which may have a barrier.", "from the edges of 4H-SiC, eV": {"over_valence": 2.33, "under_conduction": 0.8}, "from the edges of amorphous SiO₂, eV": {"over_valence": 4.88, "under_conduction": 2.6}, "at the fixed atoms of charge −1": {"vertical_level_eV": 1.89, "relaxation_energy_eV": 0.44}, "eV in a cell of twice the area": 2.36}}, {"charges": "−1/−2", "eV": {"HSE06": 3.76, "HISS": 4.27, "TASK": 3.28, "r²SCAN": 3.33}, "against 4H-SiC": {"over the conduction edge": ["HSE06", "HISS", "TASK", "r²SCAN"]}, "in_HSE06": {"both_charges_can_be_the_lowest": true, "mass_weighted_distortion_angstrom_root_u": 12.4, "note": "The two charges differ in their bonds, so the distortion and any relaxation energy include that rebonding, which may have a barrier.", "from the edges of 4H-SiC, eV": {"over_valence": 3.76, "under_conduction": -0.63}, "from the edges of amorphous SiO₂, eV": {"over_valence": 6.31, "under_conduction": 1.17}, "at the fixed atoms of charge −2": {"vertical_level_eV": 2.0, "relaxation_energy_eV": 1.76}, "eV in a cell of twice the area": 3.74}}], "U = E(q+1) + E(q−1) − 2E(q), in eV, by q": {"+1": {"HSE06": 1.19, "HISS": 1.02, "TASK": 0.75, "r²SCAN": 1.06}, "0": {"HSE06": 0.35, "HISS": 0.94, "TASK": 1.19, "r²SCAN": 0.67}, "−1": {"HSE06": 1.43, "HISS": 1.27, "TASK": 0.88, "r²SCAN": 1.25}}, "charge_states": [{"charge": "+2", "formation_energy_eV": {"HSE06": 0.86, "HISS": 0.42, "r²SCAN": 1.69}, "in_HSE06": {"net_spin_moment_mu_B": 0, "atoms": [{"atom": "C284", "bonds_angstrom": {"C153": 1.656, "Si171": 1.937, "Si138": 1.956, "Si179": 1.962}, "bond_angles_degrees": [103.1, 104.2, 105.5, 106.8, 116.2, 119.6], "iao_charge": -0.77}, {"atom": "Si138", "bonds_angstrom": {"C123": 1.872, "C134": 1.873, "C124": 1.878, "C284": 1.956}, "bond_angles_degrees": [106.9, 108.5, 109.1, 109.1, 110.7, 112.6], "iao_charge": 1.06, "iao_charge_in_the_clean_stack": 1.05}, {"atom": "C153", "bonds_angstrom": {"C160": 1.61, "C152": 1.641, "C284": 1.656, "Si178": 1.85}, "bond_angles_degrees": [91.6, 108.1, 112.4, 112.8, 113.0, 116.3], "iao_charge": -0.2, "iao_charge_in_the_clean_stack": -1.03}, {"atom": "C152", "bonds_angstrom": {"C153": 1.641, "Si137": 1.816, "Si166": 1.897, "Si168": 1.9}, "bond_angles_degrees": [90.8, 111.0, 111.3, 111.5, 113.5, 116.1], "iao_charge": -0.81, "iao_charge_in_the_clean_stack": -1.12}, {"atom": "Si178", "bonds_angstrom": {"O282": 1.684, "C181": 1.785, "C153": 1.85}, "bond_angles_degrees": [110.3, 117.4, 127.2], "iao_charge": 1.31, "iao_charge_in_the_clean_stack": 0.99}, {"atom": "Si171", "bonds_angstrom": {"N189": 1.802, "C155": 1.863, "C156": 1.935, "C284": 1.937}, "bond_angles_degrees": [107.0, 107.5, 109.2, 109.6, 109.7, 113.8], "iao_charge": 1.11, "iao_charge_in_the_clean_stack": 1.16}, {"atom": "Si179", "bonds_angstrom": {"N186": 1.748, "C163": 1.854, "C165": 1.872, "C284": 1.962}, "bond_angles_degrees": [101.9, 107.1, 107.2, 111.6, 112.2, 116.6], "iao_charge": 1.15, "iao_charge_in_the_clean_stack": 1.16}, {"atom": "C160", "bonds_angstrom": {"C153": 1.61, "Si176": 1.887, "Si145": 1.897, "Si175": 1.907}, "bond_angles_degrees": [106.0, 106.1, 106.7, 108.9, 113.3, 115.3], "iao_charge": -0.79, "iao_charge_in_the_clean_stack": -1.06}], "new_bonds_angstrom": {"Si138–C284": 1.96, "C152–C153": 1.64, "C153–C160": 1.61, "C153–C284": 1.66, "Si171–C284": 1.94, "Si178–O282": 1.68, "Si179–C284": 1.96}, "broken_bonds_angstrom": {"Si138–C153": 2.86, "C152–Si178": 2.51, "C153–Si171": 3.05, "C153–Si179": 3.13, "C160–Si178": 2.89}, "largest_move_of_a_host_atom_angstrom": {"within 5 Å": 1.79, "beyond": 0.22}, "localised_orbitals": [{"eV": 1.67, "spin": "both", "filling": 0.0, "share_on_the_near_atoms": 0.59, "largest_shares": {"Si178": 0.44, "C181": 0.07}}], "included_correction_for_periodic_images_eV": 0.51, "near_atoms_angstrom": {"C284": [-0.04, -0.23, 0.02], "Si179": [-1.28, 1.19, 0.54], "Si171": [1.7, 0.33, 0.67], "C153": [-0.44, -1.81, 0.28], "Si138": [0.02, -0.07, -1.93], "C152": [0.69, -2.85, -0.28], "C160": [-1.94, -2.24, -0.12], "C156": [2.1, 2.1, 0.01], "N186": [-1.4, 1.36, 2.28], "Si178": [-0.02, -2.23, 2.04], "C124": [0.43, 1.67, -2.51], "C163": [-2.96, 0.71, -0.08], "C165": [-0.83, 2.93, 0.02], "N189": [1.8, 0.4, 2.47], "C134": [-1.68, -0.54, -2.57], "C155": [2.99, -0.87, 0.08], "C123": [1.32, -1.26, -2.59], "O282": [-0.41, -1.09, 3.22], "Si176": [-3.25, -1.03, 0.49], "Si168": [2.4, -2.62, 0.52], "Si145": [-2.09, -2.28, -2.01], "Si137": [0.83, -2.98, -2.09], "C181": [1.29, -3.43, 2.1], "Si166": [0.52, -4.57, 0.52], "Si175": [-2.49, -3.96, 0.51]}}, "change of HSE06's formation energy in a cell of twice the area, eV": 0.01, "higher_forms_without_the_electronic_search": {"r²SCAN": [{"eV_higher": 1.61, "net_spin_moment_mu_B": 0, "new_bonds_angstrom": {"C153–C284": 1.27, "Si171–C284": 1.96, "Si178–C284": 1.85}, "broken_bonds_angstrom": {"C153–Si171": 2.49, "C153–Si178": 2.79}}, {"eV_higher": 2.16, "net_spin_moment_mu_B": 0, "new_bonds_angstrom": {"Si138–C284": 1.89, "C153–C284": 1.27, "Si171–C284": 2.02}, "broken_bonds_angstrom": {"Si138–C153": 2.94, "C153–Si171": 2.43}}, {"eV_higher": 2.25, "net_spin_moment_mu_B": 0, "new_bonds_angstrom": {"C153–C284": 1.35, "C156–C284": 1.4, "Si171–Si178": 2.45, "Si171–C284": 1.87}, "broken_bonds_angstrom": {"C153–Si178": 2.78, "C156–Si171": 3.03}}, {"eV_higher": 2.28, "net_spin_moment_mu_B": 0, "new_bonds_angstrom": {"C153–C284": 1.27, "Si171–C284": 1.92, "Si179–C284": 1.91}, "broken_bonds_angstrom": {"C153–Si171": 2.54, "C153–Si179": 2.72}}, {"eV_higher": 3.52, "net_spin_moment_mu_B": 0, "new_bonds_angstrom": {"C96–Si141": 2.12, "C124–C284": 1.45, "Si141–C284": 1.74, "C156–C284": 1.45}, "broken_bonds_angstrom": {"C124–Si141": 2.46, "Si141–C156": 2.74}}]}}, {"charge": "+1", "formation_energy_eV": {"HSE06": 1.66, "HISS": 1.46, "r²SCAN": 2.05}, "in_HSE06": {"net_spin_moment_mu_B": 1, "atoms": [{"atom": "C284", "bonds_angstrom": {"C153": 1.661, "Si171": 1.931, "Si138": 1.946, "Si179": 1.958}, "bond_angles_degrees": [102.8, 105.3, 105.3, 106.9, 115.1, 120.1], "iao_charge": -0.77}, {"atom": "Si178", "bonds_angstrom": {"O282": 1.794, "C181": 1.851, "C153": 1.919}, "bond_angles_degrees": [101.9, 107.8, 121.9], "iao_charge": 0.91, "iao_charge_in_the_clean_stack": 0.99}, {"atom": "Si138", "bonds_angstrom": {"C123": 1.877, "C134": 1.88, "C124": 1.887, "C284": 1.946}, "bond_angles_degrees": [107.6, 108.3, 108.3, 109.1, 110.1, 113.4], "iao_charge": 1.06, "iao_charge_in_the_clean_stack": 1.05}, {"atom": "C153", "bonds_angstrom": {"C152": 1.628, "C160": 1.634, "C284": 1.661, "Si178": 1.919}, "bond_angles_degrees": [95.2, 105.3, 111.9, 112.0, 114.4, 116.5], "iao_charge": -0.2, "iao_charge_in_the_clean_stack": -1.03}, {"atom": "C152", "bonds_angstrom": {"C153": 1.628, "Si137": 1.8, "Si166": 1.894, "Si168": 1.905}, "bond_angles_degrees": [89.1, 109.8, 111.6, 112.1, 112.2, 118.3], "iao_charge": -0.8, "iao_charge_in_the_clean_stack": -1.12}, {"atom": "Si171", "bonds_angstrom": {"N189": 1.797, "C155": 1.867, "C284": 1.931, "C156": 1.946}, "bond_angles_degrees": [106.1, 108.1, 108.9, 109.1, 109.5, 115.0], "iao_charge": 1.13, "iao_charge_in_the_clean_stack": 1.16}, {"atom": "Si179", "bonds_angstrom": {"N186": 1.747, "C163": 1.861, "C165": 1.877, "C284": 1.958}, "bond_angles_degrees": [101.4, 107.1, 107.2, 110.8, 112.9, 117.0], "iao_charge": 1.14, "iao_charge_in_the_clean_stack": 1.16}, {"atom": "C160", "bonds_angstrom": {"C153": 1.634, "Si176": 1.883, "Si145": 1.891, "Si175": 1.917}, "bond_angles_degrees": [105.7, 105.9, 106.6, 109.9, 113.3, 114.8], "iao_charge": -0.79, "iao_charge_in_the_clean_stack": -1.06}], "new_bonds_angstrom": {"Si138–C284": 1.95, "C152–C153": 1.63, "C153–C160": 1.63, "C153–C284": 1.66, "Si171–C284": 1.93, "Si178–O282": 1.79, "Si179–C284": 1.96}, "broken_bonds_angstrom": {"Si138–C153": 2.87, "C152–Si178": 2.63, "C153–Si171": 3.03, "C153–Si179": 3.14, "C160–Si178": 2.83}, "largest_move_of_a_host_atom_angstrom": {"within 5 Å": 1.79, "beyond": 0.21}, "hirshfeld_spins": {"Si178": 0.56}, "hyperfine_couplings_MHz": [{"atom": "Si178", "isotope": "Si-29", "isotropic": -812.1, "principal_values": [-956.6, -741.0, -738.7]}, {"atom": "C181", "isotope": "C-13", "isotropic": 74.2, "principal_values": [65.8, 66.8, 90.0]}, {"atom": "Si168", "isotope": "Si-29", "isotropic": -72.0, "principal_values": [-80.9, -68.2, -67.1]}, {"atom": "O268", "isotope": "O-17", "isotropic": -63.5, "principal_values": [-77.1, -56.8, -56.6]}], "localised_orbitals": [{"eV": 0.32, "spin": "up", "filling": 1.0, "share_on_the_near_atoms": 0.62, "largest_shares": {"Si178": 0.44, "C181": 0.08, "C153": 0.08, "O268": 0.07}}], "included_correction_for_periodic_images_eV": 0.14, "near_atoms_angstrom": {"C284": [-0.03, -0.24, 0.03], "Si179": [-1.27, 1.19, 0.55], "Si171": [1.69, 0.33, 0.69], "C153": [-0.42, -1.82, 0.33], "Si138": [0.02, -0.08, -1.91], "C152": [0.7, -2.84, -0.28], "C160": [-1.94, -2.24, -0.1], "C156": [2.1, 2.1, 0.01], "N186": [-1.4, 1.38, 2.28], "C124": [0.43, 1.67, -2.51], "C163": [-2.96, 0.71, -0.08], "C165": [-0.83, 2.94, 0.02], "N189": [1.83, 0.44, 2.48], "C134": [-1.68, -0.54, -2.56], "C155": [3.0, -0.87, 0.08], "C123": [1.32, -1.25, -2.59], "Si178": [-0.22, -2.42, 2.14], "O282": [-0.41, -1.0, 3.22], "Si176": [-3.24, -1.03, 0.5], "Si168": [2.39, -2.62, 0.56], "Si145": [-2.09, -2.28, -1.98], "Si137": [0.84, -2.97, -2.07], "C181": [1.36, -3.38, 2.06], "Si166": [0.54, -4.54, 0.55], "Si175": [-2.5, -3.97, 0.53]}}, "change of HSE06's formation energy in a cell of twice the area, eV": 0.0, "higher_forms_without_the_electronic_search": {"r²SCAN": [{"eV_higher": 1.03, "net_spin_moment_mu_B": 1, "new_bonds_angstrom": {"Si138–C284": 1.97, "C153–Si210": 1.95, "C153–O282": 1.28, "Si171–C284": 1.92, "Si178–C284": 1.9, "Si179–C284": 1.9}, "broken_bonds_angstrom": {"Si138–C153": 4.52, "C153–Si171": 3.37, "C153–Si179": 3.28, "Si178–C181": 3.21, "Si210–O282": 2.83}}, {"eV_higher": 1.44, "net_spin_moment_mu_B": 1, "new_bonds_angstrom": {"C153–C284": 1.33, "Si171–C284": 1.86, "Si178–C284": 1.84}, "broken_bonds_angstrom": {"C153–Si171": 2.53, "C153–Si178": 2.7}}, {"eV_higher": 2.13, "net_spin_moment_mu_B": 1, "new_bonds_angstrom": {"Si138–C284": 1.85, "C153–C284": 1.33, "Si171–C284": 1.91}, "broken_bonds_angstrom": {"Si138–C153": 2.9, "C153–Si171": 2.48}}, {"eV_higher": 2.38, "net_spin_moment_mu_B": 1, "new_bonds_angstrom": {"C153–C284": 1.4, "C156–C284": 1.43, "Si171–Si178": 2.41, "Si171–C284": 1.81}, "broken_bonds_angstrom": {"C153–Si178": 2.79, "C156–Si171": 3.02}}, {"eV_higher": 3.92, "net_spin_moment_mu_B": 1, "new_bonds_angstrom": {"C124–C284": 1.52, "Si141–C284": 1.7, "C156–C284": 1.49}, "broken_bonds_angstrom": {"C124–Si141": 2.42, "Si141–C156": 2.71}}]}}, {"charge": "0", "formation_energy_eV": {"HSE06": 3.64, "HISS": 3.52, "r²SCAN": 3.46}, "in_HSE06": {"net_spin_moment_mu_B": 2, "atoms": [{"atom": "C284", "bonds_angstrom": {"Si178": 1.893, "Si179": 1.9, "Si171": 1.904, "Si138": 1.906}, "bond_angles_degrees": [106.6, 107.2, 107.6, 110.8, 111.3, 113.2], "iao_charge": -1.06}, {"atom": "C181", "bonds_angstrom": {"H182": 1.082, "Si166": 1.92, "Si168": 1.934}, "bond_angles_degrees": [87.7, 135.9, 136.2], "iao_charge": -0.65, "iao_charge_in_the_clean_stack": -0.79}, {"atom": "C153", "bonds_angstrom": {"O282": 1.368, "Si210": 1.875, "Si178": 1.896}, "bond_angles_degrees": [113.4, 118.4, 121.9], "iao_charge": -0.4, "iao_charge_in_the_clean_stack": -1.03}, {"atom": "Si138", "bonds_angstrom": {"C124": 1.88, "C123": 1.885, "C134": 1.892, "C284": 1.906}, "bond_angles_degrees": [108.7, 108.8, 108.9, 109.4, 109.8, 111.2], "iao_charge": 1.06, "iao_charge_in_the_clean_stack": 1.05}, {"atom": "Si171", "bonds_angstrom": {"N189": 1.789, "C155": 1.871, "C284": 1.904, "C156": 1.921}, "bond_angles_degrees": [103.5, 105.5, 107.2, 110.0, 111.3, 119.3], "iao_charge": 1.15, "iao_charge_in_the_clean_stack": 1.16}, {"atom": "Si179", "bonds_angstrom": {"N186": 1.728, "C165": 1.859, "C163": 1.875, "C284": 1.9}, "bond_angles_degrees": [104.5, 106.2, 109.7, 111.3, 111.9, 113.1], "iao_charge": 1.17, "iao_charge_in_the_clean_stack": 1.16}, {"atom": "Si178", "bonds_angstrom": {"C160": 1.876, "C152": 1.884, "C284": 1.893, "C153": 1.896}, "bond_angles_degrees": [100.4, 106.0, 106.8, 107.4, 111.5, 124.5], "iao_charge": 1.03, "iao_charge_in_the_clean_stack": 0.99}, {"atom": "Si210", "bonds_angstrom": {"O226": 1.594, "O232": 1.628, "N186": 1.745, "C153": 1.875}, "bond_angles_degrees": [103.7, 105.2, 105.4, 107.7, 112.8, 122.2], "iao_charge": 1.56, "iao_charge_in_the_clean_stack": 1.73}], "new_bonds_angstrom": {"Si138–C284": 1.91, "C153–Si210": 1.88, "C153–O282": 1.37, "Si171–C284": 1.9, "Si178–C284": 1.89, "Si179–C284": 1.9}, "broken_bonds_angstrom": {"Si138–C153": 4.61, "C153–Si171": 3.49, "C153–Si179": 3.37, "Si178–C181": 3.19, "Si210–O282": 2.8}, "largest_move_of_a_host_atom_angstrom": {"within 5 Å": 2.81, "beyond": 1.14}, "hirshfeld_spins": {"C181": 0.64, "C153": 0.59, "O282": 0.16}, "hyperfine_couplings_MHz": [{"atom": "C153", "isotope": "C-13", "isotropic": 66.9, "principal_values": [31.4, 33.8, 135.5]}, {"atom": "C181", "isotope": "C-13", "isotropic": 45.7, "principal_values": [9.2, 11.0, 117.0]}, {"atom": "O282", "isotope": "O-17", "isotropic": -32.2, "principal_values": [-52.0, -24.6, -20.0]}, {"atom": "Si210", "isotope": "Si-29", "isotropic": 22.5, "principal_values": [20.6, 22.7, 24.1]}], "localised_orbitals": [{"eV": 0.41, "spin": "up", "filling": 1.0, "share_on_the_near_atoms": 0.72, "largest_shares": {"C153": 0.53, "O282": 0.15}}], "included_correction_for_periodic_images_eV": 0.0, "near_atoms_angstrom": {"C284": [0.0, 0.0, 0.0], "Si178": [-0.47, -1.75, 0.56], "Si179": [-1.32, 1.26, 0.54], "Si171": [1.73, 0.39, 0.7], "Si138": [0.01, -0.03, -1.91], "C153": [-0.67, -1.46, 2.43], "C156": [2.12, 2.13, -0.01], "N186": [-1.53, 1.33, 2.25], "C152": [0.78, -2.94, -0.21], "C124": [0.42, 1.7, -2.53], "C163": [-3.0, 0.73, -0.12], "C155": [2.96, -0.88, 0.09], "C165": [-0.87, 2.98, 0.0], "C134": [-1.7, -0.53, -2.55], "C160": [-2.16, -2.25, -0.07], "C123": [1.29, -1.25, -2.56], "N189": [1.96, 0.47, 2.47], "Si210": [-2.02, -0.24, 2.85], "Si168": [2.43, -2.69, 0.6], "O282": [0.38, -1.6, 3.3], "O232": [-3.33, -0.83, 2.08], "C181": [1.58, -3.73, 1.99], "Si166": [0.56, -4.59, 0.62], "O226": [-2.5, 0.01, 4.35], "H182": [1.7, -3.84, 3.06]}}, "change of HSE06's formation energy in a cell of twice the area, eV": 0.02, "higher_forms_without_the_electronic_search": {"r²SCAN": [{"eV_higher": 0.52, "net_spin_moment_mu_B": 0, "new_bonds_angstrom": {"Si138–C284": 1.98, "C153–C160": 1.61, "C153–Si210": 2.07, "C153–C284": 1.71, "Si171–C284": 1.99, "Si178–O282": 1.68, "Si179–C284": 1.89}, "broken_bonds_angstrom": {"Si138–C153": 3.18, "C153–Si171": 3.24, "C153–Si179": 2.61, "C160–Si178": 2.89, "Si210–O282": 2.66}}, {"eV_higher": 0.93, "net_spin_moment_mu_B": 0, "new_bonds_angstrom": {"Si138–C284": 1.92, "C153–Si210": 1.9, "C153–O282": 1.34, "Si171–C284": 1.91, "Si178–C284": 1.91, "Si179–C284": 1.9}, "broken_bonds_angstrom": {"Si138–C153": 4.59, "C153–Si171": 3.45, "C153–Si179": 3.36, "Si178–C181": 3.09, "Si210–O282": 2.75}}, {"eV_higher": 0.99, "net_spin_moment_mu_B": 2, "new_bonds_angstrom": {"Si138–C284": 1.82, "C153–C284": 1.39, "Si179–C284": 1.83}, "broken_bonds_angstrom": {"Si138–C153": 2.88, "C153–Si179": 2.59}}, {"eV_higher": 1.34, "net_spin_moment_mu_B": 0, "new_bonds_angstrom": {"C153–C284": 1.37, "Si171–C284": 1.81, "Si178–C284": 1.81}, "broken_bonds_angstrom": {"C153–Si171": 2.51, "C153–Si178": 2.66}}, {"eV_higher": 1.71, "net_spin_moment_mu_B": 0, "new_bonds_angstrom": {"C153–C284": 1.38, "Si171–C284": 1.95, "Si178–C284": 1.86, "Si179–C284": 2.0}, "broken_bonds_angstrom": {"C153–Si171": 2.42, "C153–Si178": 2.69}}, {"eV_higher": 2.25, "net_spin_moment_mu_B": 0, "new_bonds_angstrom": {"C153–C284": 1.43, "C156–C284": 1.46, "Si171–Si178": 2.37, "Si171–C284": 1.79}, "broken_bonds_angstrom": {"C153–Si171": 2.32, "C153–Si178": 2.76, "C156–Si171": 3.0}}, {"eV_higher": 2.71, "net_spin_moment_mu_B": 0, "new_bonds_angstrom": {"Si141–C284": 1.85, "C156–Si195": 1.92, "C156–C284": 1.36, "Si171–C284": 1.84}, "broken_bonds_angstrom": {"Si141–C156": 2.87, "C156–Si171": 2.48}}]}}, {"charge": "−1", "formation_energy_eV": {"HSE06": 5.97, "HISS": 6.52, "r²SCAN": 5.54}, "in_HSE06": {"net_spin_moment_mu_B": 1, "atoms": [{"atom": "C284", "bonds_angstrom": {"Si171": 1.881, "Si179": 1.897, "Si138": 1.903, "Si178": 1.91}, "bond_angles_degrees": [105.0, 107.3, 107.8, 110.9, 111.7, 114.1], "iao_charge": -1.06}, {"atom": "C153", "bonds_angstrom": {"O282": 1.353, "C181": 1.476, "Si178": 1.866}, "bond_angles_degrees": [115.1, 118.8, 126.1], "iao_charge": -0.13, "iao_charge_in_the_clean_stack": -1.03}, {"atom": "Si138", "bonds_angstrom": {"C123": 1.891, "C134": 1.896, "C124": 1.897, "C284": 1.903}, "bond_angles_degrees": [107.6, 107.8, 108.0, 108.8, 110.9, 113.4], "iao_charge": 1.06, "iao_charge_in_the_clean_stack": 1.05}, {"atom": "Si171", "bonds_angstrom": {"N189": 1.788, "C155": 1.872, "C284": 1.881, "C156": 1.938}, "bond_angles_degrees": [103.5, 106.1, 106.8, 110.3, 110.5, 119.5], "iao_charge": 1.15, "iao_charge_in_the_clean_stack": 1.16}, {"atom": "Si179", "bonds_angstrom": {"N186": 1.719, "C165": 1.869, "C163": 1.884, "C284": 1.897}, "bond_angles_degrees": [103.7, 106.2, 109.5, 111.1, 111.2, 114.9], "iao_charge": 1.16, "iao_charge_in_the_clean_stack": 1.16}, {"atom": "Si178", "bonds_angstrom": {"C153": 1.866, "C284": 1.91, "C160": 1.941, "C152": 2.051}, "bond_angles_degrees": [82.4, 97.3, 100.9, 107.6, 117.5, 134.2], "iao_charge": 0.86, "iao_charge_in_the_clean_stack": 0.99}, {"atom": "C181", "bonds_angstrom": {"H182": 1.085, "C153": 1.476, "Si166": 1.963, "Si168": 2.005}, "bond_angles_degrees": [83.1, 91.2, 107.2, 114.0, 126.3, 127.2], "iao_charge": -0.6, "iao_charge_in_the_clean_stack": -0.79}, {"atom": "Si210", "bonds_angstrom": {"O226": 1.644, "O232": 1.681, "N186": 1.81}, "bond_angles_degrees": [97.1, 99.9, 110.6], "iao_charge": 1.04, "iao_charge_in_the_clean_stack": 1.73}], "new_bonds_angstrom": {"Si138–C284": 1.9, "C153–C181": 1.48, "C153–O282": 1.35, "Si171–C284": 1.88, "Si178–C284": 1.91, "Si179–C284": 1.9}, "broken_bonds_angstrom": {"Si138–C153": 4.7, "C153–Si171": 3.29, "C153–Si179": 4.36, "Si178–C181": 2.88, "Si210–O282": 3.05}, "largest_move_of_a_host_atom_angstrom": {"within 5 Å": 3.13, "beyond": 1.24}, "hirshfeld_spins": {"C153": 0.42, "O282": 0.09, "Si178": 0.08, "C181": 0.07}, "hyperfine_couplings_MHz": [{"atom": "C153", "isotope": "C-13", "isotropic": 65.3, "principal_values": [7.5, 9.1, 179.4]}, {"atom": "Si166", "isotope": "Si-29", "isotropic": -121.1, "principal_values": [-131.2, -116.5, -115.7]}, {"atom": "Si168", "isotope": "Si-29", "isotropic": -96.2, "principal_values": [-106.0, -93.2, -89.5]}, {"atom": "O282", "isotope": "O-17", "isotropic": -8.7, "principal_values": [-34.2, 3.4, 4.6]}], "localised_orbitals": [{"eV": 1.44, "spin": "up", "filling": 1.0, "share_on_the_near_atoms": 0.44, "largest_shares": {"Si210": 0.3, "Si178": 0.1, "N186": 0.09, "C153": 0.08}}, {"eV": 1.55, "spin": "down", "filling": 1.0, "share_on_the_near_atoms": 0.41, "largest_shares": {"Si210": 0.34, "Si178": 0.1, "N186": 0.1, "O232": 0.07}}, {"eV": 2.17, "spin": "up", "filling": 1.0, "share_on_the_near_atoms": 0.51, "largest_shares": {"C153": 0.37, "C181": 0.09, "O282": 0.08, "Si168": 0.06}}], "included_correction_for_periodic_images_eV": 0.11, "near_atoms_angstrom": {"C284": [-0.01, 0.0, 0.04], "Si138": [0.0, -0.05, -1.86], "Si171": [1.7, 0.37, 0.71], "Si179": [-1.34, 1.26, 0.56], "Si178": [-0.48, -1.69, 0.79], "C156": [2.1, 2.13, 0.0], "C152": [0.74, -2.94, -0.28], "C124": [0.4, 1.69, -2.52], "C155": [2.94, -0.88, 0.08], "N186": [-1.6, 1.37, 2.26], "C163": [-3.01, 0.73, -0.12], "C134": [-1.71, -0.53, -2.54], "C160": [-2.16, -2.24, -0.02], "C165": [-0.89, 2.98, 0.0], "C123": [1.27, -1.25, -2.57], "N189": [1.95, 0.46, 2.48], "C153": [0.54, -2.31, 2.22], "Si210": [-1.99, -0.35, 2.67], "Si168": [2.37, -2.68, 0.54], "O282": [0.6, -1.77, 3.45], "O232": [-3.51, -0.77, 2.09], "C181": [1.35, -3.53, 2.03], "Si166": [0.53, -4.56, 0.57], "O226": [-2.41, -0.18, 4.25], "H182": [1.75, -3.94, 2.95]}}, "change of HSE06's formation energy in a cell of twice the area, eV": 0.04, "higher_forms_without_the_electronic_search": {"HSE06": [{"eV_higher": 0.14, "net_spin_moment_mu_B": 1, "new_bonds_angstrom": {"Si138–C284": 1.9, "C153–Si210": 1.86, "C153–O282": 1.36, "Si171–C284": 1.9, "Si178–C284": 1.91, "Si179–C284": 1.9}, "broken_bonds_angstrom": {"Si138–C153": 4.61, "C153–Si171": 3.5, "C153–Si179": 3.37, "Si178–C181": 3.15, "Si210–O282": 2.75}}], "r²SCAN": [{"eV_higher": 0.97, "net_spin_moment_mu_B": 1, "new_bonds_angstrom": {"Si138–C284": 1.91, "C153–Si210": 2.06, "C153–C284": 1.5, "Si171–C284": 1.87, "Si179–C284": 1.84}, "broken_bonds_angstrom": {"Si138–C153": 3.1, "C153–Si171": 2.58}}, {"eV_higher": 1.17, "net_spin_moment_mu_B": 1, "new_bonds_angstrom": {"C153–C284": 1.47, "Si171–C284": 1.81, "Si178–C284": 1.73}, "broken_bonds_angstrom": {"C153–Si178": 2.79}}, {"eV_higher": 1.28, "net_spin_moment_mu_B": 1, "new_bonds_angstrom": {"C153–C284": 1.45, "Si171–C284": 1.83, "Si178–C284": 1.81, "Si179–C284": 2.07}, "broken_bonds_angstrom": {"C153–Si171": 2.41, "C153–Si178": 2.64}}, {"eV_higher": 2.34, "net_spin_moment_mu_B": 1, "new_bonds_angstrom": {"C153–C284": 1.5, "C156–C284": 1.51, "Si171–Si178": 2.36, "Si171–C284": 1.77}, "broken_bonds_angstrom": {"C153–Si171": 2.43, "C153–Si178": 2.48, "C156–Si171": 2.96}}]}}, {"charge": "−2", "formation_energy_eV": {"HSE06": 9.73, "HISS": 10.79, "r²SCAN": 8.86}, "in_HSE06": {"net_spin_moment_mu_B": 0, "atoms": [{"atom": "C284", "bonds_angstrom": {"C153": 1.634, "Si179": 1.846, "Si138": 1.873, "Si171": 1.985}, "bond_angles_degrees": [92.4, 105.9, 110.3, 111.0, 114.4, 121.8], "iao_charge": -0.8}, {"atom": "Si138", "bonds_angstrom": {"C284": 1.873, "C134": 1.887, "C123": 1.904, "C124": 1.904}, "bond_angles_degrees": [106.3, 106.3, 107.3, 109.1, 111.7, 115.8], "iao_charge": 1.06, "iao_charge_in_the_clean_stack": 1.05}, {"atom": "C153", "bonds_angstrom": {"C160": 1.583, "C284": 1.634, "Si178": 1.841, "Si210": 2.158}, "bond_angles_degrees": [91.7, 99.4, 109.1, 115.5, 116.4, 120.5], "iao_charge": -0.54, "iao_charge_in_the_clean_stack": -1.03}, {"atom": "Si171", "bonds_angstrom": {"N189": 1.794, "C155": 1.894, "C284": 1.985, "Si178": 2.349}, "bond_angles_degrees": [69.8, 94.3, 97.4, 115.0, 118.7, 125.4], "iao_charge": 0.92, "iao_charge_in_the_clean_stack": 1.16}, {"atom": "Si179", "bonds_angstrom": {"N186": 1.72, "C284": 1.846, "C165": 1.868, "C163": 1.88}, "bond_angles_degrees": [105.1, 107.2, 107.5, 108.7, 112.2, 115.8], "iao_charge": 1.19, "iao_charge_in_the_clean_stack": 1.16}, {"atom": "C156", "bonds_angstrom": {"Si141": 1.841, "Si174": 1.851, "Si172": 1.866}, "bond_angles_degrees": [105.4, 108.0, 110.7], "iao_charge": -1.15, "iao_charge_in_the_clean_stack": -1.09}, {"atom": "C160", "bonds_angstrom": {"C153": 1.583, "Si176": 1.837, "Si145": 1.88, "Si175": 1.89}, "bond_angles_degrees": [88.0, 104.6, 110.0, 111.1, 119.6, 122.1], "iao_charge": -0.81, "iao_charge_in_the_clean_stack": -1.06}, {"atom": "Si178", "bonds_angstrom": {"C153": 1.841, "C181": 1.883, "C152": 1.971, "Si171": 2.349, "Si168": 2.349}, "iao_charge": 0.7, "iao_charge_in_the_clean_stack": 0.99}], "new_bonds_angstrom": {"Si138–C284": 1.87, "C153–C160": 1.58, "C153–Si210": 2.16, "C153–C284": 1.63, "Si168–Si178": 2.35, "Si171–Si178": 2.35, "Si171–C284": 1.99, "Si179–C284": 1.85}, "broken_bonds_angstrom": {"Si138–C153": 3.07, "C153–Si171": 2.9, "C153–Si179": 2.52, "C156–Si171": 2.37, "C160–Si178": 2.91}, "largest_move_of_a_host_atom_angstrom": {"within 5 Å": 1.73, "beyond": 1.02}, "localised_orbitals": [{"eV": 1.24, "spin": "both", "filling": 1.0, "share_on_the_near_atoms": 0.72, "largest_shares": {"C153": 0.27, "C152": 0.1, "Si178": 0.06, "C284": 0.06}}, {"eV": 2.25, "spin": "both", "filling": 1.0, "share_on_the_near_atoms": 0.66, "largest_shares": {"Si178": 0.23, "Si171": 0.15, "C284": 0.08, "C181": 0.07}}], "included_correction_for_periodic_images_eV": 0.43, "near_atoms_angstrom": {"C284": [-0.22, -0.07, 0.01], "Si171": [1.55, -0.06, 0.9], "C153": [-1.1, -1.22, 0.77], "Si138": [-0.03, -0.06, -1.86], "Si179": [-1.36, 1.28, 0.55], "Si178": [0.42, -2.06, 1.38], "C156": [2.07, 2.08, 0.01], "N186": [-1.45, 1.27, 2.27], "C160": [-2.13, -2.11, -0.03], "C124": [0.4, 1.68, -2.51], "C123": [1.28, -1.24, -2.56], "C134": [-1.72, -0.51, -2.56], "C165": [-0.9, 3.0, 0.01], "C155": [3.01, -0.91, 0.05], "C163": [-3.06, 0.77, -0.09], "C152": [0.92, -3.03, -0.27], "N189": [1.85, 0.45, 2.6], "Si210": [-1.83, -0.42, 2.65], "Si172": [0.84, 3.31, 0.67], "Si141": [2.1, 2.13, -1.83], "Si145": [-2.11, -2.22, -1.9], "Si176": [-3.46, -0.96, 0.52], "Si168": [2.51, -2.72, 0.55], "C181": [1.29, -3.59, 2.03], "Si174": [3.76, 2.61, 0.55], "Si175": [-2.48, -3.88, 0.55]}}, "change of HSE06's formation energy in a cell of twice the area, eV": 0.02, "higher_forms_without_the_electronic_search": {"r²SCAN": [{"eV_higher": 0.41, "net_spin_moment_mu_B": 0, "new_bonds_angstrom": {"Si138–C284": 1.81, "C153–Si210": 2.11, "C153–C284": 1.58, "Si171–C284": 1.91, "Si179–C284": 1.81}, "broken_bonds_angstrom": {"Si138–C153": 3.17, "C153–Si179": 2.43}}, {"eV_higher": 2.11, "net_spin_moment_mu_B": 0, "new_bonds_angstrom": {"C153–C284": 1.57, "C156–C284": 1.58, "Si171–Si178": 2.36, "Si171–C284": 1.77, "Si172–C284": 2.11}, "broken_bonds_angstrom": {"C153–Si171": 2.35, "C153–Si178": 2.37, "C156–Si171": 2.9}}]}}], "to_add_to_HSE06's_formation_energies_eV": {"with C from 4H-SiC that is in equilibrium with the element Si": 0.55}, "charges_tried_and_not_held": {"r²SCAN": {"+4": "a hole lay in the stack's own filled states, wholly or in part"}}, "agreement_of_the_functionals": {"formation_energies_of_one_sign": "5 of 5"}, "run_times": ["r²SCAN relaxation in our DFT code, 59 runs (283 to 284 atoms): 42 to 1,941 s each on 16 vCPUs (AMD EPYC, AMD EPYC 9755, Intel Xeon).", "search of the defect's forms with the learned potential PET-MAD, 2 runs (284 atoms): 840 to 1,008 s each on 16 vCPUs (AMD EPYC).", "r²SCAN single point with a search for lower states in our DFT code, 7 runs (283 to 284 atoms): 96 to 290 s each on 16 vCPUs (AMD EPYC, AMD EPYC 9755, Intel Xeon).", "r²SCAN rough single points on the proposed forms in our DFT code, 7 runs (284 atoms): 38 to 142 s each on 16 vCPUs (AMD EPYC, AMD EPYC 9755, Intel Xeon).", "relaxations with a learned potential, and not DFT, 10 runs (284 atoms): 8 to 21 s each on one shared H100.", "HSE06 relaxation in our DFT code, 7 runs (283 to 284 atoms): 238 to 1,302 s each on 16 vCPUs (AMD EPYC, Intel Xeon).", "HSE06 single point with a search for lower states in our DFT code, 12 runs (283 to 284 atoms): 31 to 62 s each on one H100.", "HSE06 relaxation in our DFT code, 6 runs (284 to 567 atoms): 21 to 74 s each on one H100.", "HISS single point with a search for lower states in our DFT code, 5 runs (284 atoms): 47 to 74 s each on one H100.", "HISS single point with a search for lower states in our DFT code (283 atoms): 56 s on one H200.", "TASK single point with a search for lower states in our DFT code, 5 runs (284 atoms): 11 to 21 s each on one H100.", "TASK single point with a search for lower states in our DFT code (283 atoms): 86 s on 16 vCPUs (AMD EPYC).", "r²SCAN relaxation in our DFT code (283 atoms): 15 s on one H100.", "HSE06 relaxation in our DFT code (566 atoms): 36 s on one H200."]}